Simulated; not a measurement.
{"formula": "YPd2In7", "space_group": "I4/mmm", "property": "relaxed structure and formation energy", "method": {"name": "r²SCAN", "program": "dft", "known_error": "On alloys and other crystals with few anions or none in our tests, it missed measured formation enthalpies by 0.05 eV per atom and volumes by 1.5% on average. Its competing phases and elements may have used one too. Put on one zero, their energies agreed within 0.13 meV per atom in nine of ten, but about one magnetic run in fifty ended in another state."}, "notes": ["A learned potential took the relaxation's first steps, and DFT finished it. No distortion of lower symmetry was looked for, except any that an order of spins or orbitals brings, so the crystal may be unstable against one.", "The hull is built from a list of measured and predicted phases of these elements, in the same method. Most of those were relaxed by a learned potential and then loosely by DFT, which in a few left the potential's cell as it was.", "In our tests the cohesive energies of 22 transition metals missed by 0.4 eV per atom on average, and a compound carries its elements' errors in proportion.", "The states at the Fermi level are averaged over about 0.1 eV.", "A label such as In1 counts that element's sites, in the structure's order.", "The formation energy is relative to hcp Y (ferromagnetic in r²SCAN, unlike the real metal; the moments lower that metal by about 40 meV per Y atom), fcc Pd (ferromagnetic in r²SCAN, unlike the real metal; the moments lower that metal by about 10 meV per Pd atom) and tetragonal In.", "Our list of phases has no other structure of this formula, so none was compared."], "values": {"formation_energy_eV_per_atom": -0.518, "energy_above_hull_meV_per_atom": 0, "cohesive_energy_eV_per_atom": 3.43, "band_gap_eV": 0.0, "states_at_fermi_level_per_eV_per_atom": 0.3, "unenhanced_sommerfeld_coefficient_mJ_per_K2_per_mol_of_atoms": 0.7, "density_g_per_cm3": 8.04, "volume_Å3_per_atom": 22.82, "magnetic_order": "none", "dimensions_of_bonding": 3, "is_polar": false, "nearest_neighbours_Å": {"Pd–In": 2.72, "In–In": 3.11, "Y–In": 3.24}, "neighbours": {"Y": "12 In (8 at 3.24 and 4 at 3.25 Å) [cuboctahedron]", "Pd": "8 In (4 at 2.72 and 4 at 2.83 Å) [cube]", "In1": "8 In at 3.24 Å and 4 Y at 3.25 Å [cuboctahedron]", "In2": "4 Pd at 2.83 Å and 6 In (2 at 3.11 and 4 at 3.25 Å)", "In3": "2 Pd at 2.72 Å (115° apart), 7 In (1 at 3.11, 2 at 3.24 and 4 at 3.25 Å) and 2 Y at 3.24 Å"}, "shortest_distances_of_other_pairs_Å": {"Y–Pd": 3.74}, "lowest_mixture_of_other_formulas": [{"formula": "Y2PdIn8", "space_group": "P4/mmm", "share_of_atoms": 0.55, "formation_energy_eV_per_atom": -0.521, "structure_is_by_analogy": true}, {"formula": "Pd3In7", "space_group": "Im-3m", "share_of_atoms": 0.3, "formation_energy_eV_per_atom": -0.458, "structure_is_from": "the Materials Project"}, {"formula": "Pd2In3", "space_group": "P-3m1", "share_of_atoms": 0.15, "formation_energy_eV_per_atom": -0.556, "structure_is_from": "the Materials Project"}], "energy_above_that_mixture_meV_per_atom": -11}, "structure": {"cell": {"a": 4.595, "c": 21.618}, "sites": [["Y", "2a", 0, 0, 0], ["Pd", "4e", 0, 0, 0.1732], ["In", "2b", 0, 0, 0.5], ["In", "4d", 0, 0.5, 0.25], ["In", "8g", 0, 0.5, 0.1059]], "relaxed_in": "r²SCAN", "before_relaxation": {"source": "a calculated one, made by putting other elements into a structure from the Materials Project or the Crystallography Open Database and relaxing it with the learned potential PET-OMat", "space_group": "I4/mmm", "cell": {"a": 4.66, "c": 21.627}, "sites": [["Y", "2a", 0, 0, 0], ["Pd", "4e", 0, 0, 0.1735], ["In", "2b", 0, 0, 0.5], ["In", "4d", 0, 0.5, 0.25], ["In", "8g", 0, 0.5, 0.1051]]}}, "notes_on_the_results": {"notes": ["The relaxed crystal is itself among the listed phases, one built by analogy with a form of CePt₂In₇.", "No lower state came from starting with parallel spins."]}, "run_times": {"relaxation_and_ground_state": ["The learned potential PET-MAD, first guess at the structure, which DFT may not use (10 atoms): 12 s on 4 vCPUs (AMD EPYC).", "r²SCAN single point, 5 runs (10 atoms): from 10 s (144 k-points, light settings) to 21 s (512 k-points) on 4 vCPUs (AMD EPYC), summing to 83 s.", "r²SCAN relaxation (10 atoms, 243 k-points, 5 steps): 10 s on 16 vCPUs (AMD EPYC).", "r²SCAN single point with band energies (10 atoms, 243 k-points, bands at 127 k-points): 14 s on 16 vCPUs (AMD EPYC).", "Together these used 13 vCPU-minutes."]}}